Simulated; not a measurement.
{"formula": "Ca2CuAlO5", "space_group": "Ima2", "property": "relaxed structure and formation energy", "method": {"name": "r²SCAN", "program": "dft", "known_error": "On oxides and halides in our tests, it missed measured formation enthalpies by 0.07 eV per atom and volumes by 1% on average. Its competing phases and elements may have used one too. Put on one zero, their energies agreed within 0.13 meV per atom in nine of ten, but about one magnetic run in fifty ended in another state."}, "notes": ["A learned potential took the relaxation's first steps, and DFT finished it. No distortion of lower symmetry was looked for, except any that an order of spins or orbitals brings, so the crystal may be unstable against one.", "The hull is built from a list of measured and predicted phases of these elements, in the same method. Most of those were relaxed by a learned potential and then loosely by DFT, which in a few left the potential's cell as it was.", "In our tests the cohesive energies of 22 transition metals missed by 0.4 eV per atom on average, and a compound carries its elements' errors in proportion.", "A label such as O1 counts that element's sites, in the structure's order.", "The formation energy is relative to fcc Ca, fcc Cu, fcc Al and O₂ molecules.", "Our list of phases has no other structure of this formula, so none was compared.", "The relaxed crystal is itself among the listed phases, one from the Materials Project.", "Without a U, r²SCAN can turn an insulating oxide or halide with moments into a metal.", "r²SCAN can give a metal moments that are too large, or that the real one lacks, and can choose the wrong order."], "caution": "Some of these results are doubtful; see the notes after them.", "values": {"formation_energy_eV_per_atom": -2.551, "energy_above_hull_meV_per_atom": 45, "cohesive_energy_eV_per_atom": 5.42, "band_gap_eV": 0.0, "states_at_fermi_level_per_eV_per_atom": 0.03, "unenhanced_sommerfeld_coefficient_mJ_per_K2_per_mol_of_atoms": 0.08, "density_g_per_cm3": 3.98, "volume_Å3_per_atom": 11.63, "magnetic_order": "antiferromagnetic", "kind_of_order_is_decided_in_this_method": true, "net_moment_μB_per_formula_unit": 0.0, "dimensions_of_bonding": 3, "is_polar": true, "nearest_neighbours_Å": {"Al–O": 1.75, "Cu–O": 1.93, "Ca–O": 2.3}, "neighbours": {"Ca": "8 O (7 at 2.30 to 2.53 and 1 at 2.86 Å)", "Cu": "6 O (2 at 1.93, 2 at 1.95 and 2 at 2.09 Å) [CuO₆ octahedron, angles 86 to 96°]", "Al": "4 O (2 at 1.75, 1 at 1.78 and 1 at 1.79 Å) [AlO₄ tetrahedron, angles 108 to 116°]", "O1": "2 Al at 1.78 and 1.79 Å (131° apart) and 2 Ca at 2.35 Å", "O2": "2 Cu at 1.93 and 1.95 Å (167° apart) and 4 Ca at 2.43 to 2.50 Å", "O3": "1 Al at 1.75 Å, 1 Cu at 2.09 Å and 3 Ca (1 at 2.30, 1 at 2.53 and 1 at 2.86 Å)"}, "shortest_distances_of_other_pairs_Å": {"Ca–Cu": 2.99, "Ca–Ca": 3.04, "Ca–Al": 3.23, "Al–Al": 3.25, "Cu–Al": 3.57, "Cu–Cu": 3.85}, "lowest_mixture_of_other_formulas": [{"formula": "Ca2Al2O5", "space_group": "Ima2", "share_of_atoms": 0.5, "formation_energy_eV_per_atom": -3.308, "structure_is_from": "the Materials Project"}, {"formula": "CaCu2O4", "space_group": "I4_1/a", "share_of_atoms": 0.389, "formation_energy_eV_per_atom": -1.502, "structure_is_from": "the Materials Project"}, {"formula": "CaO", "space_group": "Fm-3m", "share_of_atoms": 0.111, "formation_energy_eV_per_atom": -3.219, "structure_is_from": "the Materials Project"}], "energy_above_that_mixture_meV_per_atom": 45}, "structure": {"cell": {"a": 14.141, "b": 5.62, "c": 5.269}, "sites": [["Ca", "8c", 0.1068, 0.034, 0], ["Cu", "4a", 0, 0, 0.4895], ["Al", "4b", 0.25, 0.5813, 0.0393], ["O", "4b", 0.25, 0.6431, 0.3729], ["O", "8c", 0.0156, 0.7456, 0.2426], ["O", "8c", 0.1451, 0.0692, 0.4675]], "relaxed_in": "r²SCAN", "before_relaxation": {"source": "a calculated one from the Alexandria database", "space_group": "Ima2", "cell": {"a": 14.598, "b": 5.648, "c": 5.263}, "sites": [["Ca", "8c", 0.1084, 0.0342, 0], ["Cu", "4a", 0, 0, 0.4884], ["Al", "4b", 0.25, 0.5797, 0.0342], ["O", "4b", 0.25, 0.6404, 0.3714], ["O", "8c", 0.0158, 0.7447, 0.2425], ["O", "8c", 0.1482, 0.0721, 0.4581]]}}, "notes_on_the_results": {"notes": ["The states at the Fermi level are averaged over about 0.1 eV. Its bands overlap so little that this average may be what gives it most of them, so they and the Sommerfeld coefficient are only rough.", "Through its 8 O, Ca shares faces with 3 Ca and 3 Cu, edges with 1 Cu and 1 Al, and corners with 9 Ca and 3 Al. Through its 6 O, Cu shares faces with 6 Ca, edges with 2 Ca, and corners with 4 Cu (Cu–O–Cu 167°) and 2 Al. Through its 4 O, Al shares edges with 2 Ca, and corners with 6 Ca, 2 Cu and 2 Al (Al–O–Al 131°).", "Any gap is under 0.05 eV, as the valence and conduction bands touch or nearly do."]}, "run_times": {"relaxation_and_ground_state": ["The learned potential PET-MAD, first guess at the structure, which DFT may not use (18 atoms): 15 s on 4 vCPUs (Intel Xeon).", "r²SCAN single point, 3 runs (18 atoms): from 22 s (120 k-points, light settings) to 38 s (48 k-points, spin-polarised) on 4 vCPUs (AMD EPYC), summing to 95 s.", "r²SCAN single point, 10 runs (spin-polarised): from 18 s (18 atoms, 120 k-points, light settings) to 44 s (36 atoms, 64 k-points, light settings) on 16 vCPUs (AMD EPYC), summing to 4.8 min.", "r²SCAN relaxation, 2 runs (18 atoms, 200 k-points, spin-polarised, 6 steps): 34 to 64 s each on 16 vCPUs (AMD EPYC).", "r²SCAN single point with band energies, 2 runs (18 atoms, 200 k-points, spin-polarised): 28 s (bands at 26 k-points) and 73 s (bands at 165 k-points) on 16 vCPUs (AMD EPYC).", "Together these used 2.3 vCPU-hours."]}}